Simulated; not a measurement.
{"formula": "TaW2MnB4", "space_group": "Pmm2", "property": "optical response and colour of a metal", "method": {"name": "r²SCAN", "program": "dft", "known_error": "In our tests on 21 metals, its reflectance near 633 nm missed the measured one by 4 percentage points in the median, but by 19 to 28 in copper, TiN and AuAl₂, and in an earlier test by 38 in VN."}, "notes": ["The spectrum is that of independent particles, without local fields or spin–orbit coupling. The free electrons' damping isn't calculated, but taken as 0.1 eV. The transitions between bands are smeared by 0.1 eV, and their lifetimes, which would smooth peaks and dips, are left out.", "A reflectance is a flat surface's at normal incidence, and the colour is that of its mirror reflection in daylight. They and ε are means over polarisations. The film is free-standing and has that mean ε, and the sunlight is AM1.5G. The sphere is far smaller than the wavelength, and a value for a range is a mean over photon energy.", "These are the figures of the magnetic order that is given, and can change much with that order. The plasma energy and colour can be far off if the moments are false.", "The lowest plasmon is taken as the first energy at which ε₁ rises through zero with an ε₂ under 2, or under 5 if that zero is sharp.", "The remaining notes are on the crystal's structure and ground state.", "r²SCAN can give a metal moments that are too large, or that the real one lacks, and can choose the wrong order."], "caution": "The crystal's structure or ground state is in some doubt; see the notes after the results.", "values": {"unscreened_plasma_energy_of_free_electrons_eV": 4.48, "least_unscreened_plasma_energy_over_polarisations_eV": 4.21, "polarisation_of_plasmon_and_onset": "along a", "lowest_plasmon_eV": null, "interband_onset_eV": null, "reflectance_percent": {"450 nm": 48, "550 nm": 51, "633 nm": 54, "650 nm": 55}, "permittivity_at_633_nm": {"ε1": 1.1, "ε2": 22}, "interband_ε2": {"0.5 eV": 62, "0.75 eV": 35, "1 eV": 36, "1.25 eV": 36, "1.5 eV": 29, "2 eV": 21, "3 eV": 15, "5 eV": 13}, "colour_CIELAB": {"L*": 77, "a*": 1, "b*": 4, "C*": 4}, "sunlight_absorbed_by_an_opaque_piece_percent": 42, "daylight_through_a_10_nm_film_percent": 23, "width_of_hyperbolic_range_eV": 0.0, "absorption_of_a_small_sphere_in_water_um2_per_um3": {"400 to 700 nm": 14, "700 to 1350 nm": 4.6}, "mean_interband_ε2_from_800_to_2500_nm": 37}, "structure": {"cell": {"a": 3.076, "b": 3.188, "c": 8.315}, "sites": [["Ta", "1a", 0, 0, 0], ["W", "1b", 0, 0.5, 0.4891], ["W", "1d", 0.5, 0.5, 0.7832], ["Mn", "1c", 0.5, 0, 0.2819], ["B", "1a", 0, 0, 0.6968], ["B", "1b", 0, 0.5, 0.2135], ["B", "1c", 0.5, 0, 0.5683], ["B", "1d", 0.5, 0.5, 0.0911]], "relaxed_in": "r²SCAN", "starting_structure": "a calculated one, made by putting other elements into a structure from the Materials Project or the Crystallography Open Database and relaxing it with the learned potential PET-OMat"}, "ground_state": {"method": "r²SCAN", "program": "dft", "energy_above_hull_meV_per_atom": 27, "magnetic_order": "ferromagnetic", "kind_of_order_is_decided_in_this_method": false}, "notes_on_the_results": {"notes": ["The free electrons' plasma energy is 4.48 eV (4.8 along a, 4.2 along b and 4.4 along c). The plasmon is given for light polarised along a, where the crystal conducts best. That polarisation's ε₁ first rises through zero at 1.99 eV, but with an ε₂ of 18 that is too damped to count as a plasmon. That polarisation has no plasmon up to 24 eV.", "For light polarised along a, the ε₂ of the transitions between bands is already over 1 at 0.3 eV, the lowest energy that is looked at, so no onset is given.", "At 633 nm, by axis, ε is −0.41 + 19i along a, 2.6 + 24i along b and 0.96 + 23i along c. Depending on the polarisation, it reflects 53% along a, 55% along b and 55% along c, a contrast of 2 points.", "The absorption of a small sphere of it in water has no strong, clear peak between 0.5 and 5 eV, but rises to 36 μm² per μm³ by 5 eV. The sphere's plasmon needs ε₁ near −3.5 and a small ε₂.", "From 0.84 eV to 1.99 eV, ε₁ is negative for one polarisation and positive for another, and that is the widest of several such stretches. But to count as hyperbolic it has to be larger in size than ε₂ in both, and no such range is 0.05 eV wide. Within that stretch it comes nearest at 1.40 eV, where ε is −6.0 + 32i along a, 6.0 + 32i along b and −4.6 + 32i along c.", "The remaining notes are on the crystal's structure and ground state.", "The magnetic order is undecided, since the lowest states are too close to rank with confidence."]}, "run_times": {"this_property": ["r²SCAN single point with independent-particle optics (8 atoms, 1,056 k-points, 528-point k-mesh for the optics, 86 bands, k·p interpolation between the k-points, spin-polarised): 57 s on 16 vCPUs (AMD EPYC)."]}}